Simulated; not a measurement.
{"series": "adsorption of a growth species, as the top layers change (reaction: As₂(g) → As₂*; crystal: Si; face: (001)-2×1; cover: none)", "what_changes": "the top layers", "about": "These values are gathered from the members' own records, and the series may have further members that aren't given here. A pair of members is compared in the methods that have both. The methods disagree on it if two put it in opposite orders, each by more than any stated margin, and it's otherwise too close to tell if one is within that margin. Signs are counted likewise. A percentage is null where the mean size is within the margin. Agreement between methods doesn't show that they're right.", "quantities": [{"quantity": "the adsorption energy, in eV", "methods_and_checks": ["Plane-wave PAW DFT on slabs in the DFT code, with no zero-point terms. A learned potential proposed the structures, r²SCAN+rVV10 converged them, and any other method is a single point on those. This sort of step hasn't been checked against measurements. Where 17 of our saddles' energies from the gas were set against experiments, mostly for small molecules on silicon and metals, r²SCAN+rVV10 was off by 0.38 eV on average (70% of their mean size), and too low in 16. On the same structures the error was 0.30 eV (55%) in rev-vdW-DF2, 0.28 eV (51%) in RPBE. RPBE has no dispersion term, so can put a state that dispersion binds, as it does a large adsorbed molecule, far too high. The methods' agreement is therefore also counted without it."], "members": [{"member": "the crystal's own", "r²SCAN+rVV10": -4.2, "HSE06-D3(BJ)": -4.3, "rev-vdW-DF2": -3.68, "RPBE": -3.12}, {"member": "with its top layer of As", "note": "Its own record lists a doubt. It opens a bond of the surface's as it binds.", "r²SCAN+rVV10": -2.21, "HSE06-D3(BJ)": -2.58, "rev-vdW-DF2": -1.99, "RPBE": -1.2, "ωB97M-V": -2.02}, {"member": "with its top layer of Ge", "r²SCAN+rVV10": -3.03, "HSE06-D3(BJ)": -3.15, "rev-vdW-DF2": -2.48, "RPBE": -1.82}], "agreement": {"margin": 0.03, "all methods but RPBE": {"on_each_member's_sign": {"agree": 3, "disagree": 0}, "on_each_pair's_order": {"agree": 3, "disagree": 0}}, "all methods": {"on_each_member's_sign": {"agree": 3, "disagree": 0}, "on_each_pair's_order": {"agree": 3, "disagree": 0}}, "HSE06-D3(BJ) against r²SCAN+rVV10": {"on_each_member's_sign": {"agree": 3, "disagree": 0}, "on_each_pair's_order": {"agree": 3, "disagree": 0}, "mean_difference": -0.197, "mean_absolute_difference_as_percent_of_the_mean_size": 6.2, "mean_absolute_difference_in_changes_between_members_as_percent_of_their_mean_size": 13.6}, "rev-vdW-DF2 against r²SCAN+rVV10": {"on_each_member's_sign": {"agree": 3, "disagree": 0}, "on_each_pair's_order": {"agree": 3, "disagree": 0}, "mean_difference": 0.43, "mean_absolute_difference_as_percent_of_the_mean_size": 13.7, "mean_absolute_difference_in_changes_between_members_as_percent_of_their_mean_size": 16.6}, "RPBE against r²SCAN+rVV10": {"on_each_member's_sign": {"agree": 3, "disagree": 0}, "on_each_pair's_order": {"agree": 3, "disagree": 0}, "mean_difference": 1.1, "mean_absolute_difference_as_percent_of_the_mean_size": 35.0, "mean_absolute_difference_in_changes_between_members_as_percent_of_their_mean_size": 10.1}}}]}